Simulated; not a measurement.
{"formula": "Ti2O2F3", "space_group": "Cc", "property": "effective masses", "method": {"name": "r²SCAN+U without spin–orbit coupling or phonons, as the bare bands' conductivity masses, averaged over each edge's carriers at 300 K", "program": "The DFT code and BoltzTraP2 26.3.1", "known_error": "We have no test on magnets or on bands as narrow as its holes', whose masses depend strongly on the functional and the U, and whose real carriers often hop as small polarons."}, "notes": ["A carrier's mass is the harmonic mean over directions.", "The distance to the next band is the least at one k-point, among the states within 0.1 eV of the edge.", "A density-of-states mass is that of one band with both spins which would hold as many carriers.", "The moments are held in their order, which a real crystal may have lost at 300 K. Another order, even of nearly the same energy, can halve or double a heavy mass.", "Values are capped at 50 mₑ. A heavier mass is only rough, and the interpolation's noise can make it far too light.", "These masses can depend strongly on the U, and with the same U two codes differed by a quarter in one of our tests. Real carriers in such a crystal may hop as small polarons, which are left out.", "Coordinates of k are in the reciprocal axes of the conventional cell.", "The remaining notes are on the crystal's structure and ground state.", "In our tests on five chlorides and bromides, the gap in r²SCAN with a U was up to 1.5 eV too narrow. We have tested no fluoride, whose gap may be several eV too narrow.", "r²SCAN+U can choose the wrong magnetic order, or give one to a crystal that really has none.", "A U can give moments to a compound with one d electron that really has none, as it does the metal SrVO₃, and VO₂, whose ions really pair.", "With a U, an order of the d orbitals can distort a crystal far more than it really does."], "caution": "Some of these results are doubtful; see the notes after them.", "values": {"electron_mass_mₑ": 2.0, "electron_masses_by_direction_mₑ": {"along c": 0.95, "along b": 2.4, "normal to the bc plane": "over 50"}, "electron_density_of_states_mass_mₑ": 2.6, "effective_density_of_conduction_states_at_300_K_per_cm3": 1.1e+20, "conduction_bottom_at": "zone-boundary point k = (1, 0, 0)", "distance_to_the_next_conduction_band_of_its_spin_eV": 0.07, "distance_to_the_conduction_bottom_of_the_other_spin_eV": 0.09, "hole_mass_mₑ": 9.4, "hole_masses_by_direction_mₑ": {"normal to the ab plane": 6.8, "along b": 9.7, "along a": 15}, "hole_density_of_states_mass_mₑ": 6.8, "effective_density_of_valence_states_at_300_K_per_cm3": 4.5e+20, "valence_top_at": "near k = (0, 0.44, 0)", "distance_to_the_next_valence_band_of_its_spin_eV": 0.0, "distance_to_the_valence_top_of_the_other_spin_eV": 2.65}, "structure": {"cell": {"a": 12.618, "b": 4.791, "c": 5.479, "beta": 103.46}, "sites": [["Ti", "4a", 0, 0.2353, 0], ["Ti", "4a", 0.1934, 0.2601, 0.4136], ["O", "4a", 0.0426, 0.0611, 0.3215], ["O", "4a", 0.1334, 0.4304, 0.0664], ["F", "4a", 0.2403, 0.0659, 0.7466], ["F", "4a", 0.3487, 0.3889, 0.4541], ["F", "4a", 0.447, 0.0558, 0.188]], "relaxed_in": "r²SCAN+U (U = 1.4 eV on Ti)", "starting_structure": "a guess, made by putting other elements into another crystal's structure, and relaxing or resizing it with learned potentials"}, "ground_state": {"method": "r²SCAN+U", "program": "dft", "energy_above_hull_meV_per_atom": 15, "magnetic_order": "ferromagnetic", "kind_of_order_is_decided_in_this_method": false}, "notes_on_the_results": {"notes": ["Electrons, whose edge lies at the zone-boundary point k = (1, 0, 0): 0.95 mₑ along c, 2.44 along b and 170 normal to the bc plane, with a harmonic mean of 2.04. Their density-of-states mass, that of one band with both spins which would hold as many carriers as all their valleys do, is 2.62 mₑ. At the edge's own wavevector, the next band of its spin lies 0.14 eV higher. Among the states within 0.1 eV of the edge, that vertical distance falls to about 0.07 eV. The other spin's edge lies about 0.09 eV higher.", "The gap of these bands, 0.66 eV, is well under HSE06's, 1.40, but HSE06 can overstate the gaps of such compounds, so either may be the nearer.", "The remaining notes are on the crystal's structure and ground state.", "The crystal's relaxation began in space group P-1 with 14 atoms in the primitive cell, and didn't keep that symmetry.", "The magnetic order is undecided, since the lowest states are too close to rank with confidence."]}, "run_times": {"this_property": ["r²SCAN+U single point with band energies, 6 runs (14 atoms, 240 k-points, spin-polarised): from 22 s (bands at 1 k-point) to 61 s (bands at 320 k-points) on 16 vCPUs (Intel Xeon), summing to 3.9 min.", "BoltzTraP2, band interpolation and Boltzmann transport (14 atoms, 6 bands, 616 irreducible k-points): 10 s on 4 vCPUs (AMD EPYC).", "Together these used 63 vCPU-minutes."]}}